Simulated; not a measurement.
{"formula": "MnH2Br6", "space_group": "C2/c", "property": "effective masses", "method": {"name": "r²SCAN+U+rVV10 without spin–orbit coupling or phonons, as the bare bands' conductivity masses, averaged over each edge's carriers at 300 K", "program": "The DFT code and BoltzTraP2 26.3.1", "known_error": "Our tests don't cover masses that fail their checks, or that are from a gap under 0.1 eV."}, "notes": ["These masses can depend strongly on the U, and with the same U two codes differed by a quarter in one of our tests. Real carriers in such a crystal may hop as small polarons, which are left out.", "The remaining notes are on the crystal's structure and ground state.", "In our tests on five chlorides and bromides, the gap in r²SCAN with a U was up to 1.5 eV too narrow.", "r²SCAN+U+rVV10 can choose the wrong magnetic order, or give one to a crystal that really has none."], "caution": "Some of these results are doubtful; see the notes after them.", "values": {"electron_mass_mₑ": null, "hole_mass_mₑ": null}, "structure": {"cell": {"a": 12.989, "b": 11.445, "c": 6.234, "beta": 96.03}, "sites": [["Mn", "4e", 0, 0.0895, 0.25], ["H", "8f", 0.1264, 0.4784, 0.8098], ["Br", "8f", 0.1084, 0.0729, 0.5997], ["Br", "8f", 0.1135, 0.2345, 0.1322], ["Br", "8f", 0.1287, 0.4051, 0.6208]], "relaxed_in": "r²SCAN+U+rVV10 (U = 1.7 eV on Mn)", "starting_structure": "a guess, made by putting other elements into another crystal's structure, and relaxing or resizing it with learned potentials"}, "ground_state": {"method": "r²SCAN+U+rVV10", "program": "dft", "energy_above_hull_meV_per_atom": 114, "magnetic_order": "ferromagnetic", "kind_of_order_is_decided_in_this_method": false}, "notes_on_the_results": {"notes": ["Carrier masses, by BoltzTraP2 on the DFT code's bands in r²SCAN+U+rVV10 without spin–orbit coupling, whose gap is 0.05 eV. They are averaged over the carriers in all of a band edge's valleys at 300 K, with one relaxation time. Below, k is in the reciprocal axes of the conventional cell. The figures in these notes are only a guide, and aren't given as values.", "Electrons, whose edge lies at a point near k = (0, 0, 0.17): 3.56 mₑ at 5° from a, 5.28 along b and 9.48 at 5° from the normal to the ab plane, with a harmonic mean of 5.21. Their density-of-states mass, that of one band with both spins which would hold as many carriers as all their valleys do, is 3.90 mₑ. At the edge's own wavevector, the next band of its spin lies 0.38 eV higher. Among the states within 0.1 eV of the edge, that vertical distance falls to about 0.02 eV. The other spin's edge lies about 2.36 eV higher.", "Holes, whose edge lies at the zone-boundary point k = (1, 0, 0): 1.52 mₑ at 12° from a, 2.25 along b and 6.28 at 12° from the normal to the ab plane, with a harmonic mean of 2.38. Their density-of-states mass, that of one band with both spins which would hold as many carriers as all their valleys do, is 1.61 mₑ. At the edge's own wavevector, the next band of its spin lies 0.23 eV lower. Among the states within 0.1 eV of the edge, that vertical distance falls to about 0.09 eV. The other spin's edge lies about 0.06 eV lower.", "With a gap under 0.1 eV the masses are unsure, since a slight error in the levels could close it, or change a light mass greatly.", "The remaining notes are on the crystal's structure and ground state.", "The crystal's relaxation moved far from the starting structure.", "The magnetic order is undecided, since the lowest states are too close to rank with confidence."]}, "run_times": {"this_property": ["r²SCAN+U+rVV10 single point with band energies, 6 runs (18 atoms, 192 k-points, spin-polarised): from 34 s (bands at 1 k-point) to 2.3 min (bands at 320 k-points) on 16 vCPUs (Intel Xeon), summing to 7.8 min.", "BoltzTraP2, band interpolation and Boltzmann transport (18 atoms, 13 bands, 343 irreducible k-points): 6 s on 4 vCPUs (Intel Xeon).", "Together these used 2.1 vCPU-hours."]}}